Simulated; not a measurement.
{"formula": "ScRhCuSn", "space_group": "F-43m", "property": "Bader charges", "method": {"name": "r²SCAN, with Bader's analysis of the density", "program": "our DFT code", "known_error": "In our tests on over 100 crystals, our DFT code's and VASP's mean charges of an element differed by 0.01 e in the median, and by about 0.3 e at most, in perchlorates, where our DFT code's match a calculation with all the electrons."}, "notes": ["A Bader charge is not an oxidation state: in a salt it's usually smaller, and in an alloy it also counts how the atoms share the space.", "Our own script averages the atoms' charges, and gives any maximum of the density on a bond between two like atoms of a non-metal or metalloid to those atoms.", "Electrons between the atoms, as in an electride, count as an atom's unless the density has a maximum there.", "The values leave out spin–orbit coupling."], "structure": {"cell": {"a": 6.4}, "sites": [["Sc", "4a", 0, 0, 0], ["Rh", "4c", 0.25, 0.25, 0.25], ["Cu", "4d", 0.75, 0.75, 0.75], ["Sn", "4b", 0.5, 0.5, 0.5]], "relaxed_in": "r²SCAN", "starting_structure": "a calculated one from the Open Quantum Materials Database"}, "values": {"mean_charges_e": {"Sc": 1.55, "Rh": -1.27, "Cu": -0.32, "Sn": 0.04}, "mean_basin_volumes_Å3": {"Sc": 10.4, "Rh": 21.0, "Cu": 14.7, "Sn": 19.5}}, "ground_state": {"method": "r²SCAN", "program": "our DFT code", "energy_above_hull_meV_per_atom": 103, "magnetic_order": "none"}, "run_times": {"this_property": ["Our DFT code, r²SCAN single point with Bader charges (4 atoms, 15×15×15 k-mesh): 14 s on 4 vCPUs (AMD EPYC)."]}}